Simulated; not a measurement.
{"formula": "Sr4AlTaO8", "space_group": "Cmmm", "property": "vacancy", "of": {"defect": "Ta vacancy", "charge": 0}, "method": {"name": "r²SCAN supercell, relaxed in a fixed cell", "program": "dft", "known_error": "In 25 pure metals the vacancy's energy was 0.3 eV from the measured one on average and up to 1.1 eV off, and five vacancies other than O's in compounds with a gap were 0.2 to 1.1 eV too low; no alloy or metallic compound was checked, and of magnetic compounds only two oxides, whose O vacancies were 0.3 and 0.9 eV too high."}, "notes": ["It is in a supercell of 84 atoms that repeats every 10.9 Å.", "In the compound the chemical potential of Ta is at most its element's, and wherever it is lower, the vacancy costs less by as much.", "Only the neutral defect was calculated, though in a crystal with a gap a charged one may cost less.", "The values leave out spin–orbit coupling.", "The remaining notes are on the crystal's structure and ground state.", "In a wide-gap oxide of Ti, V, Nb, Ta, Mo or W, the gap in r²SCAN is typically 0 to 15% below the measured edge of absorption, by our tests."], "caution": "Some of these results are doubtful; see the notes after them.", "values": {"formation_energy_with_its_atom_put_in_its_element_eV": 16.27, "the_same_with_no_atom_moved_eV": 18.65, "element_as": "bcc Ta (space group Im-3m)", "change_of_net_moment_muB": 1.0}, "structure": {"cell": {"a": 5.476, "b": 12.657, "c": 5.464}, "sites": [["Sr", "4i", 0, 0.3502, 0], ["Sr", "4j", 0, 0.1448, 0.5], ["Al", "2a", 0, 0, 0], ["Ta", "2c", 0.5, 0, 0.5], ["O", "4i", 0, 0.1555, 0], ["O", "4j", 0, 0.3405, 0.5], ["O", "8o", 0.2461, 0, 0.2469]], "relaxed_in": "r²SCAN", "starting_structure": "a guess, made by putting other elements into another crystal's structure, and relaxing or resizing it with learned potentials"}, "ground_state": {"method": "r²SCAN", "program": "dft", "energy_above_hull_meV_per_atom": 0, "magnetic_order": "none"}, "notes_on_the_results": {"notes": ["Those differ slightly, which adds to the error of any difference between the runs, and can by itself fail a check.", "Relaxing moves the nearest atoms: 6 O by between 0.97 Å inwards and 0.21 Å outwards. That counts only the distance from the site, and the whole move is up to 1.60 Å. The distances that shorten by 0.4 Å or more, to under 3.6 Å, are 2 O–O from 2.80 to 1.46 Å, 1 O–Sr from 4.72 to 3.09 Å, 1 O–Sr from 4.74 to 3.45 Å, 1 O–Sr from 4.72 to 3.59 Å, 1 O–O from 2.81 to 2.40 Å and 1 O–O from 3.92 to 2.80 Å.", "The crystal's gap in r²SCAN is 3.93 eV, and the vacancy leaves 1.0 empty states in it, about 0.4 eV above the valence band, and 2.0 empty states in it, about 3.5 eV above the valence band. Its filled levels lie up to about 0.2 eV above the valence band.", "Many real oxides, nitrides and halides trap a hole on one or two anions beside a cation's vacancy, and a functional without exact exchange tends to spread it. So such a vacancy's empty levels may lie much deeper in the gap, and nothing here shows that it is a shallow acceptor.", "A learned potential (PET-OMat) gave DFT its first guess. It also pushed the atoms around this vacancy to look for other minima, and the lowest that it reached in that way led DFT to a higher form. Eight further starting structures for DFT had a new bond or two between the vacancy's anions, or one anion moved into the empty site. One of the second kind gave the lowest form. Also relaxed: the same site from a starting structure with bonded anions, 0.39 eV higher (its largest move is O's 1.34 Å and its shortest new contact is O–O at 1.34 Å); the same site from a pushed guess, 0.48 eV higher (its largest move is O's 0.74 Å and its shortest new contact is O–O at 1.34 Å); the same site from a starting structure with bonded anions, 0.70 eV higher (its largest move is O's 0.84 Å and its shortest new contact is O–O at 1.26 Å); the same site from a starting structure with bonded anions, 0.79 eV higher; the same site from its first guess, 0.85 eV higher; the same site from a starting structure with an anion in the empty site, 1.01 eV higher; the same site from a starting structure with bonded anions, 1.21 eV higher."]}, "run_times": {"this_property": ["The learned potential PET-OMat, relaxations of a supercell with a vacancy (83 atoms, 1 defect position): 69 s on 16 vCPUs (AMD EPYC).", "r²SCAN relaxation in a fixed cell, 22 runs (8 k-points): from 27 s (83 atoms, 6 steps) to 3.4 min (83 atoms, spin-polarised, 14 steps) on 16 vCPUs (AMD EPYC), summing to 27 min.", "r²SCAN single point, 27 runs (83 atoms, spin-polarised): from 28 s to 1.9 min (both of those: 8 k-points) on 16 vCPUs (AMD EPYC), summing to 24 min.", "r²SCAN single point, 2 runs (14 atoms): 7 s (48 k-points) and 8 s (96 k-points) on 4 vCPUs (AMD EPYC).", "r²SCAN single point, 2 runs (83 atoms, 8 k-points, spin-polarised): 3.5 to 4.4 min each on 16 vCPUs (AMD EPYC).", "Together these used 16 vCPU-hours.", "Its runs, timed or not, include those on the perfect crystal, but not any shared ones behind its element's energy."]}}